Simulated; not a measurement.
{"formula": "CsMgInCl6", "space_group": "P312", "property": "band gap", "method": {"name": "HSE06, without phonons or spin–orbit coupling, but for the values that name the coupling", "program": "dft"}, "notes": ["HSE06's band edges were sought on its k-mesh, at points where the ground state's bands lie at or near their edges, and where its own levels pointed to a narrower gap. So a place that symmetry doesn't fix is usually taken from those bands, and is only rough.", "Coordinates of k are in the reciprocal axes of the conventional cell."], "structure": {"cell": {"a": 6.494, "c": 7.792}, "sites": [["Cs", "1a", 0, 0, 0], ["Mg", "1d", "1/3", "2/3", 0.5], ["In", "1f", "2/3", "1/3", 0.5], ["Cl", "6l", 0.0029, 0.3693, 0.6848]], "relaxed_in": "r²SCAN+rVV10", "starting_structure": "a calculated one from the Alexandria database"}, "values": {"band_gap_eV": 5.36, "gap_type": "indirect, but nearly direct", "valence_top_at": "near k = (0.11, 0.11, 0.28)", "conduction_bottom_at": "Γ", "least_direct_gap_eV": 5.37, "least_direct_gap_at": "Γ", "band_gap_with_spin_orbit_eV": 5.33}, "ground_state": {"method": "r²SCAN+rVV10", "program": "dft", "energy_above_hull_meV_per_atom": 28, "band_gap_eV": 4.55, "magnetic_order": "none"}, "notes_on_the_results": {"notes": ["The gap with spin–orbit coupling is HSE06's, less the 0.03 eV that the coupling takes from the gap in r²SCAN on this structure."], "on_the_method": {"known_error": "In our tests on ten ionic halides to which it gave 4 to 6 eV, HSE06 was 1.1 to 2.6 eV narrower than the measured band gap."}}, "run_times": {"this_property": ["HSE06 single point with band energies (9 atoms, 3×3×3 k-mesh, bands at 5 k-points): 47 s on 16 vCPUs (Intel Xeon).", "r²SCAN single point, 2 runs (9 atoms): 8 s (48 k-points) and 14 s (150 k-points) on 4 vCPUs (Intel Xeon).", "r²SCAN single point with band energies, 2 runs (9 atoms, 48 k-points): 15 s (bands at 34 k-points) and 27 s (bands at 31 k-points) on 4 vCPUs (Intel Xeon).", "r²SCAN+SOC single point with band energies (9 atoms, 48 k-points, with a search for the band edges over many further k-points): 33 s on 16 vCPUs (Intel Xeon).", "Together these used 26 vCPU-minutes.", "Of these, the runs added for a study of the band edges with spin–orbit coupling (methods run: r²SCAN, r²SCAN+SOC) used 13 vCPU-minutes.", "A calculation may also rest on runs that weren't added for it."]}}